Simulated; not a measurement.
{"title": "AsH₃(g) → AsH₂* + H*, at two bonded surface atoms (bare Al and bare As) on GaAs(110)", "sort": "dissociative adsorption", "process": "epitaxy on GaAs from the vapour, or its doping, pretreatment or contamination", "equation": "AsH₃(g) → AsH₂* + H*", "surface": "GaAs(110): unreconstructed, and the face of cleavage rather than the usual one of growth. It is clean. The site is two bonded surface atoms (Al and As), which are bare. In the equation, * marks a group on the surface.", "molecules": ["arsine"], "series": [{"series": "dissociative adsorption, as the site's atoms change (reaction: AsH₃(g) → AsH₂* + H*; crystal: GaAs; face: (110); cover of the other sites: none; site: two bonded surface atoms)", "what_changes": "the site's atoms", "here": "at two bonded surface atoms (bare Al and bare As)"}, {"series": "dissociative adsorption, as the reaction changes (crystal: GaAs; face: (110); cover of the other sites: none; at two bonded surface atoms (bare Al and bare As))", "what_changes": "the reaction", "here": "AsH₃(g) → AsH₂* + H*"}], "method": {"slab": "The slab has 5 atomic layers, and was built at the bulk's r²SCAN+rVV10 lattice constants. Its lowest layer is held, as is the underside's ending of H. The top's reconstruction and cover were chosen, and weren't tested against others. For this record DFT relaxed all but the 24 held atoms of the slab's 72 (AlGa₂₉As₃₀H₁₂), in a periodic cell of 11.98 by 11.30 Å at 90° (1.35 nm²) that is 25 Å high.", "dft": "Plane-wave PAW DFT in our DFT code, with a cutoff of 510 eV (around which the plane waves fade out), a 2×2 mesh of k-points shifted from Γ by 0.5 and 0.5 of a step, Gaussian smearing of 0.02 eV and a dipole correction. Each gas is one molecule in a box, at the same cutoff. Structures were converged on r²SCAN+rVV10's own forces, to 0.03 eV/Å unless a doubt says otherwise, by our optimiser, in which a learned potential only chooses the next point. Each energy is then a single point with a search for lower electronic states, magnetic ones included. The values in HSE06-D3(BJ), rev-vdW-DF2, RPBE and ωB97M-V are such single points on r²SCAN+rVV10's structures, and not those methods' own minima or saddles. RPBE has no dispersion term, so can put a state that dispersion binds, as it does a large adsorbed molecule, far too high.", "search": "Paths were searched with the potential PET-MAD (PET-MAD-S 1.6, learned from r²SCAN without spin), with D3(BJ) added. From 2 choices of reacting atoms it relaxed 99 poses with the bonds half made, tried to climb from 16 of them to saddles, and drove the bonds from 10 other starts, and found 11 paths, repeats included. The choices were of these sorts: AsH₂ goes to the Al atom and H to the As atom; AsH₂ goes to the As atom and H to the Al atom. 3 of the lowest paths were then tried in DFT. The record gives one that runs downhill from the gas if there is one, and otherwise the lowest, preferring those without side reactions. Each saddle has a negative curvature in DFT, and was followed down on both sides. A lower path, or another reaction altogether, may exist. Any barrier between the gas and the path's start wasn't searched for in DFT.", "zero_point_terms": "They are harmonic, from the vibrations of 10 atoms at and around the reacting bonds, with all the others held. Each is for r²SCAN+rVV10's own states, and needn't suit a method whose value is between others.", "warnings": "The optimiser's points go through the program's interface for dynamics, which can warn of a trajectory's energy whenever the search jumps to an unrelated structure. A real change of electronic state at a given structure shows against its single point, and is then listed as a doubt."}, "known_errors": ["This sort of step missed our check against measurements. Against 3 measured activation energies of hydrides' and HCl's sticking on Si(001) and Ge(001), with zero-point terms added and the lowest of our mechanisms for each, r²SCAN+rVV10 was off by 0.33 eV on average (98% of their mean size), and too low in each. On the same structures the error was 0.26 eV (77%) in HSE06-D3(BJ), 0.21 eV (62%) in rev-vdW-DF2, 0.19 eV (57%) in RPBE. An apparent activation energy of sticking is only a rough measure of the saddle's energy from the gas.", "In 94 random steps of this kind, a second search with two to four times the tries found a path more than 0.1 eV lower, or one with no barrier, in 6, where barriers averaged 1.0 eV. Six slower ones hadn't ended, and neither search can find a mechanism that wasn't among its routes.", "On our structures, mostly of non-metals, VASP's single points repeated 133 of r²SCAN+rVV10's barriers to 0.008 eV on average (1% of their mean size), and 159 reaction energies to 0.012 eV (1%). A finer k-mesh moved such values by under 0.01 eV on average (under 1%), and by 0.17 eV at most.", "Energies are electronic ones, extrapolated to no smearing, with no zero-point, thermal or entropy terms and no spin–orbit coupling. They hold for this slab and coverage, and the slab's size wasn't varied for this case."], "doubts": ["Some of these results are doubtful; see the notes after them."], "reacting_bonds": {"site_and_mechanism": "AsH₂ goes to the Al atom and H to the As atom", "bonds_to_form": ["As73–Al5", "H74–As2"], "bonds_to_break": ["As73–H74"]}, "outcome": "One saddle was found on the path.", "values": [{"quantity": "barrier", "definition": "The energy of the saddle less that of the adsorbed complex. The path itself starts 0.43 eV above the latter, and no barrier between those two was calculated.", "eV": {"r²SCAN+rVV10": 1.09, "HSE06-D3(BJ)": 1.18, "rev-vdW-DF2": 0.96, "RPBE": 0.98, "ωB97M-V": 1.42}, "agreement": "The slab's 4 methods with dispersion span 0.46 eV, or 42% of r²SCAN+rVV10's value.", "zero_point_term_to_add_eV": {"r²SCAN+rVV10": -0.1}}, {"quantity": "saddle's energy from the gas", "definition": "The energy of the saddle less that of the reactants apart. It's negative where the saddle lies below the gas's level.", "eV": {"r²SCAN+rVV10": 0.28, "HSE06-D3(BJ)": 0.17, "rev-vdW-DF2": 0.32, "RPBE": 0.77, "ωB97M-V": 0.61}, "agreement": "The slab's 4 methods with dispersion agree on the sign, and span 0.44 eV, or 157% of r²SCAN+rVV10's value. RPBE, without dispersion, has the same sign as r²SCAN+rVV10.", "zero_point_term_to_add_eV": {"r²SCAN+rVV10": -0.04}}, {"quantity": "reverse barrier", "definition": "The energy of the saddle less that of the path's end.", "eV": {"r²SCAN+rVV10": 0.61, "HSE06-D3(BJ)": 0.68, "rev-vdW-DF2": 0.56, "RPBE": 0.53, "ωB97M-V": 0.94}, "agreement": "The slab's 4 methods with dispersion span 0.38 eV, or 62% of r²SCAN+rVV10's value.", "zero_point_term_to_add_eV": {"r²SCAN+rVV10": -0.05}}, {"quantity": "adsorption energy", "definition": "The energy of the adsorbed complex less that of the reactants apart. It's negative where the gas binds, before it reacts. Only places near the reacting sites were searched.", "eV": {"r²SCAN+rVV10": -0.81, "HSE06-D3(BJ)": -1.01, "rev-vdW-DF2": -0.64, "RPBE": -0.21, "ωB97M-V": -0.82}, "agreement": "The slab's 4 methods with dispersion agree on the sign, and span 0.37 eV, or 46% of r²SCAN+rVV10's value. RPBE, without dispersion, has the same sign as r²SCAN+rVV10.", "zero_point_term_to_add_eV": {"r²SCAN+rVV10": 0.06}}, {"quantity": "reaction energy", "definition": "The energy of the path's end less that of the reactants apart. It's negative where the step releases energy. The product is the minimum in which this path ends, and may not be the lowest.", "eV": {"r²SCAN+rVV10": -0.33, "HSE06-D3(BJ)": -0.51, "rev-vdW-DF2": -0.24, "RPBE": 0.24, "ωB97M-V": -0.34}, "agreement": "The slab's 4 methods with dispersion agree on the sign, and span 0.27 eV, or 82% of r²SCAN+rVV10's value. RPBE, without dispersion, has the opposite sign to r²SCAN+rVV10.", "zero_point_term_to_add_eV": {"r²SCAN+rVV10": 0.01}}, {"quantity": "reaction energy to the lowest product found", "definition": "The same equation's energy, to the lowest product of a separate search over sites and conformers, which a learned potential proposed and DFT relaxed. No path to that product was calculated. This case's series take this value. Its route or site, before it relaxed: AsH₂ goes to the Al atom and H to the As atom. In it As2 is bonded to H74, Ga4, Ga14 and Al5; Al5 is bonded to As73, As3, As17 and As2; As73 is bonded to H75, H76 and Al5; H74 is bonded to As2.", "eV": {"r²SCAN+rVV10": -0.9, "HSE06-D3(BJ)": -1.1, "rev-vdW-DF2": -0.75, "RPBE": -0.32, "ωB97M-V": -0.93}, "agreement": "The slab's 4 methods with dispersion agree on the sign, and span 0.35 eV, or 39% of r²SCAN+rVV10's value. RPBE, without dispersion, has the same sign as r²SCAN+rVV10."}], "rate_constants": {"about": "log₁₀ of rates in s⁻¹ over one saddle at one site, by harmonic transition-state theory. Each takes its method's energies, and r²SCAN+rVV10's quantum vibrations of the atoms that the zero-point terms cover, with those under 50 cm⁻¹ raised to that. The spread is that of the methods with dispersion. It isn't the whole error, since tunnelling, other paths, anharmonic motion and the other atoms' entropy are left out. None is given where a barrier is too low for the theory, or from a molecule that the method binds by under 3kT. They haven't been checked against measurements, and aren't rates of growth or etching.", "tables": [{"of": "From the gas over the saddle. It's for a free site and an ideal gas at 1 Torr, and holds while adsorbed molecules mostly desorb again. None is given where they would mostly fill the site.", "rates": [{"celsius": 400, "log10_per_second": {"r²SCAN+rVV10": 0.5, "HSE06-D3(BJ)": 1.3, "rev-vdW-DF2": 0.2, "RPBE": -3.2, "ωB97M-V": -2.0}, "spread_in_decades": 3.3}, {"celsius": 550, "log10_per_second": {"r²SCAN+rVV10": 1.0, "HSE06-D3(BJ)": 1.6, "rev-vdW-DF2": 0.7, "RPBE": -2.1, "ωB97M-V": -1.0}, "spread_in_decades": 2.6}, {"celsius": 700, "log10_per_second": {"r²SCAN+rVV10": 1.3, "HSE06-D3(BJ)": 1.9, "rev-vdW-DF2": 1.1, "RPBE": -1.2, "ωB97M-V": -0.4}, "spread_in_decades": 2.3}]}, {"of": "From the adsorbed complex over the saddle. The molecule can desorb instead, so this doesn't rank gases by how readily they react.", "rates": [{"celsius": 400, "log10_per_second": {"r²SCAN+rVV10": 5.2, "HSE06-D3(BJ)": 4.5, "rev-vdW-DF2": 6.1, "RPBE": null, "ωB97M-V": 2.7}, "spread_in_decades": 3.4}, {"celsius": 550, "log10_per_second": {"r²SCAN+rVV10": 6.6, "HSE06-D3(BJ)": 6.0, "rev-vdW-DF2": 7.4, "RPBE": null, "ωB97M-V": 4.5}, "spread_in_decades": 2.9}, {"celsius": 700, "log10_per_second": {"r²SCAN+rVV10": 7.6, "HSE06-D3(BJ)": 7.1, "rev-vdW-DF2": 8.2, "RPBE": null, "ωB97M-V": 5.8}, "spread_in_decades": 2.4}]}, {"of": "Backwards from the path's end over the saddle.", "rates": [{"celsius": 400, "log10_per_second": {"r²SCAN+rVV10": 8.4, "HSE06-D3(BJ)": 7.9, "rev-vdW-DF2": 8.8, "RPBE": 9.0, "ωB97M-V": 5.9}, "spread_in_decades": 2.9}, {"celsius": 550, "log10_per_second": {"r²SCAN+rVV10": 9.2, "HSE06-D3(BJ)": 8.8, "rev-vdW-DF2": 9.5, "RPBE": 9.7, "ωB97M-V": 7.2}, "spread_in_decades": 2.3}, {"celsius": 700, "log10_per_second": {"r²SCAN+rVV10": 9.8, "HSE06-D3(BJ)": 9.4, "rev-vdW-DF2": 10.0, "RPBE": 10.1, "ωB97M-V": 8.0}, "spread_in_decades": 2.0}]}]}, "states": {"about": "All of these are r²SCAN+rVV10's, unless a key names another method. An atom's number is its place in the cell, and a bonded neighbour is any atom within about 1.3 times the sum of the covalent radii, which at a saddle can be a mere contact. Energies count from the surface before the step, with any arriving gas far away. An imaginary wavenumber is from DFT's curvature along a direction that the optimiser's model gave, so its size is a lower limit. Stiff vibrations are the harmonic ones above 1300 cm⁻¹, of the atoms around the reacting bonds alone. A slab's gap and edges are those of the whole thin slab at its k-points, surface states and underside included, so they aren't the material's own. Those points omit Γ, so they can overstate even the slab's gap, and serve only to compare states. Where a molecule has no bound empty level, its LUMO is a state of its box. The dipole is the whole cell's, and is positive where its positive end is on top.", "in_order": [{"state": "the surface before the step", "is": "a minimum", "bonded_neighbours_Å": {"As2": "Ga4 2.42, Ga14 2.47, Al5 2.42", "Al5": "As17 2.41, As2 2.42, As3 2.42"}, "bader_charges_e": {"As2": -1.08, "Al5": 1.95}, "gap_eV": {"r²SCAN+rVV10": 1.74, "HSE06-D3(BJ)": 2.12}, "band_edges_from_the_vacuum_eV": {"r²SCAN+rVV10": {"highest_filled": -5.48, "lowest_empty": -3.74}, "HSE06-D3(BJ)": {"highest_filled": -5.66, "lowest_empty": -3.54}}, "dipole_e_Å": -0.11}, {"state": "the arriving gas", "is": "a molecule of AsH₃", "lengths_Å": {"As73–H74": 1.52}, "stiff_vibrations_per_cm": [2189, 2204, 2204], "bonded_neighbours_Å": {"As73": "H76 1.52, H75 1.52, H74 1.52", "H74": "As73 1.52"}, "bader_charges_e": {"As73": 0.75, "H74": -0.25}, "homo_lumo_gap_eV": {"r²SCAN+rVV10": 6.79, "HSE06-D3(BJ)": 6.85}}, {"state": "the adsorbed complex", "is": "a minimum off the path, the lowest that was found with the gas whole, which may lie at another site", "energy_eV": -0.81, "lengths_Å": {"As73–H74": 1.5, "As73–Al5": 2.59, "As73–As2": 3.7}, "stiff_vibrations_per_cm": [2233, 2255, 2278], "bonded_neighbours_Å": {"As2": "Ga4 2.41, Ga14 2.45, Al5 2.45", "Al5": "As17 2.43, As2 2.45, As3 2.45, As73 2.59", "As73": "H74 1.50, H75 1.50, H76 1.50, Al5 2.59", "H74": "As73 1.50"}, "bader_charges_e": {"As2": -1.08, "Al5": 2.04, "As73": 0.56, "H74": -0.19, "sum over the atoms from the gas": -0.02}, "gap_eV": {"r²SCAN+rVV10": 1.77, "HSE06-D3(BJ)": 2.16}, "dipole_e_Å": 0.3}, {"state": "the path's start", "is": "a minimum", "energy_eV": -0.38, "lengths_Å": {"As73–Al5": 3.27, "H74–As2": 3.66, "As73–H74": 1.55}}, {"state": "the saddle", "is": "a saddle", "energy_eV": 0.28, "lengths_Å": {"As73–Al5": 2.55, "H74–As2": 1.82, "As73–H74": 2.09}, "angles_deg": {"H74–As73–Al5": 43, "As73–H74–As2": 167}, "imaginary_wavenumber_per_cm": 506, "stiff_vibrations_per_cm": [1329, 2168, 2191], "bonded_neighbours_Å": {"As2": "H74 1.82, Ga4 2.43, Ga14 2.49, Al5 2.68", "Al5": "H74 1.76, As3 2.43, As17 2.43, As73 2.55, As2 2.68", "As73": "H75 1.51, H76 1.52, Al5 2.55", "H74": "Al5 1.76, As2 1.82"}, "bader_charges_e": {"As2": -0.65, "Al5": 2.06, "As73": 0.14, "H74": -0.32, "sum over the atoms from the gas": -0.63}, "gap_eV": {"r²SCAN+rVV10": 1.78, "HSE06-D3(BJ)": 2.16}, "dipole_e_Å": -0.07}, {"state": "the path's end", "is": "a minimum", "energy_eV": -0.33, "lengths_Å": {"As73–Al5": 2.45, "H74–As2": 1.56, "As73–H74": 3.74}, "stiff_vibrations_per_cm": [1889, 2140, 2174], "bonded_neighbours_Å": {"As2": "H74 1.56, Ga4 2.44, Ga14 2.48, Al5 2.77", "Al5": "H74 2.00, As3 2.44, As73 2.45, As17 2.48, As2 2.77", "As73": "H75 1.52, H76 1.53, Al5 2.45", "H74": "As2 1.56, Al5 2.00"}, "bader_charges_e": {"As2": -0.31, "Al5": 2.03, "As73": -0.13, "H74": -0.38, "sum over the atoms from the gas": -1.0}, "gap_eV": {"r²SCAN+rVV10": 1.79, "HSE06-D3(BJ)": 2.18}, "dipole_e_Å": -0.18, "other_bonds_since_the_reactants": "Al5–H74 formed"}]}, "structures": {"about": "Positions in Å of the reacting groups and the atoms that hold them, with the vacuum along +z. The slab is periodic in its plane, so two bonded atoms may be printed a cell apart. The minima and saddles are r²SCAN+rVV10's.", "the path's start": "As2 3.99 1.15 15.50; As3 7.99 1.13 15.48; Ga4 2.00 2.34 14.83; Al5 5.99 2.40 14.92; Ga14 3.99 -0.04 13.35; As17 5.99 4.16 13.25; As73 6.69 3.94 17.72; H74 6.22 3.96 16.24; H75 5.52 4.85 18.07; H76 5.87 2.70 18.01", "the saddle": "As2 3.92 1.08 15.50; As3 7.99 1.08 15.50; Ga4 1.94 2.31 14.83; Al5 6.11 2.56 15.09; Ga14 4.03 -0.03 13.28; As17 5.97 4.14 13.26; As73 5.97 3.85 17.29; H74 4.77 2.52 16.22; H75 4.51 4.25 17.44; H76 5.84 2.64 18.20", "the path's end": "As2 3.96 1.25 15.32; As3 7.98 1.12 15.51; Ga4 1.85 2.35 14.81; Al5 6.24 2.83 15.38; Ga14 3.97 -0.11 13.25; As17 6.04 4.16 13.29; As73 5.85 4.07 17.45; H74 4.57 2.35 14.39; H75 4.35 3.95 17.28; H76 5.92 2.73 18.19"}, "notes_on_the_results": {"doubts": ["The path's start lies 0.43 eV above the adsorbed complex. No path up to it was converged, so a higher saddle may lie there. Or a much easier way may start from that complex."]}, "run_times": ["relaxations with the learned potential PET-MAD and D3(BJ) (72 atoms): 17 s on 8 vCPUs (AMD EPYC).", "search for the step's paths with the learned potential PET-MAD and D3(BJ) (76 atoms): 1,855 s on 16 vCPUs (AMD EPYC).", "r²SCAN+rVV10 relaxation in our DFT code, with the learned potential PET-MAD choosing the steps, 6 runs (72 to 76 atoms): 63 to 126 s each on 16 vCPUs (AMD EPYC, Intel Xeon).", "r²SCAN+rVV10 single point in our DFT code, with a search for lower electronic states, 9 runs (72 to 76 atoms): 132 to 626 s each on 16 vCPUs (AMD EPYC, Intel Xeon).", "r²SCAN+rVV10 relaxation of a molecule in our DFT code, with the learned potential PET-MAD choosing the steps (4 atoms): 14 s on 8 vCPUs (AMD EPYC).", "r²SCAN+rVV10 single point of a molecule in our DFT code, with a search for lower electronic states (4 atoms): 15 s on 8 vCPUs (AMD EPYC).", "r²SCAN+rVV10 search for saddles and their ends in our DFT code, with the learned potential PET-MAD choosing the steps (76 atoms): 3,062 s on 16 vCPUs (Intel Xeon).", "rev-vdW-DF2 single point of a molecule in our DFT code, with a search for lower electronic states (4 atoms): 11 s on 8 vCPUs (AMD EPYC).", "RPBE single point of a molecule in our DFT code, with a search for lower electronic states (4 atoms): 7 s on 8 vCPUs (AMD EPYC).", "HSE06-D3(BJ) single point of a molecule in our DFT code, with a search for lower electronic states (4 atoms): 12 s on 8 vCPUs (AMD EPYC).", "ωB97M-V single point of a molecule in our DFT code, with a search for lower electronic states (4 atoms): 36 s on 8 vCPUs (AMD EPYC).", "rev-vdW-DF2 single point in our DFT code, with a search for lower electronic states, 2 runs (72 to 76 atoms): 209 to 316 s each on 16 vCPUs (Intel Xeon).", "RPBE single point in our DFT code, with a search for lower electronic states, 2 runs (72 to 76 atoms): 77 to 137 s each on 16 vCPUs (AMD EPYC, Intel Xeon).", "HSE06-D3(BJ) single point in our DFT code, with a search for lower electronic states, 2 runs (72 to 76 atoms): 22 to 35 s each on one H100.", "ωB97M-V single point in our DFT code, with a search for lower electronic states, 2 runs (72 to 76 atoms): 60 to 61 s each on one H100.", "rev-vdW-DF2 single points on 3 structures in our DFT code, with a search for lower electronic states (76 atoms): 480 s on 16 vCPUs (AMD EPYC 9755).", "RPBE single points on 3 structures in our DFT code, with a search for lower electronic states (76 atoms): 391 s on 16 vCPUs (Intel Xeon).", "HSE06-D3(BJ) single points on 3 structures in our DFT code, with a search for lower electronic states (76 atoms): 92 s on one H100.", "ωB97M-V single points on 3 structures in our DFT code, with a search for lower electronic states (76 atoms): 171 s on one H100.", "r²SCAN+rVV10 force constants by finite differences in our DFT code, 4 runs (72 to 76 atoms): 498 to 2,913 s each on 16 vCPUs (AMD EPYC, Intel Xeon, Intel Xeon Platinum 8488C).", "r²SCAN+rVV10 force constants by finite differences in our DFT code (4 atoms): 38 s on 8 vCPUs (AMD EPYC).", "search for the lowest product with the learned potential PET-MAD and D3(BJ) (76 atoms): 285 s on 16 vCPUs (AMD EPYC)."]}